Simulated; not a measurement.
{"formula": "Ba(PF6)2", "space_group": "P1", "property": "band gap", "method": {"name": "HSE06, without phonons or spin–orbit coupling, but for the values that name the coupling", "program": "dft"}, "notes": ["Coordinates of k are in the reciprocal axes of the conventional cell."], "caution": "The crystal's structure or ground state is in some doubt; see the notes after the results.", "values": {"band_gap_eV": 10.04, "gap_type": "indirect, but nearly direct", "valence_top_at": "zone-boundary point k = (0, 0.5, 0.5)", "conduction_bottom_at": "Γ", "least_direct_gap_eV": 10.07, "least_direct_gap_at": "Γ", "band_gap_with_spin_orbit_eV": 10.04}, "structure": {"cell": {"a": 4.882, "b": 5.206, "c": 9.242, "alpha": 76, "beta": 74.51, "gamma": 62.12}, "sites": [["Ba", "1a", 0, 0, 0], ["P", "1a", 0.4974, 0.545, 0.2657], ["P", "1a", 0.8795, 0.6899, 0.7357], ["F", "1a", 0.0377, 0.5253, 0.8971], ["F", "1a", 0.0714, 0.8837, 0.7053], ["F", "1a", 0.1601, 0.4382, 0.6507], ["F", "1a", 0.1211, 0.73, 0.2947], ["F", "1a", 0.4594, 0.4692, 0.1036], ["F", "1a", 0.4799, 0.2525, 0.3504], ["F", "1a", 0.5154, 0.848, 0.1559], ["F", "1a", 0.539, 0.6333, 0.4045], ["F", "1a", 0.5938, 0.9377, 0.8456], ["F", "1a", 0.6796, 0.4954, 0.7939], ["F", "1a", 0.7134, 0.8556, 0.5973], ["F", "1a", 0.8758, 0.3745, 0.2088]], "relaxed_in": "r²SCAN+rVV10", "starting_structure": "a guess, made by putting other elements into another crystal's structure, and relaxing or resizing it with learned potentials"}, "ground_state": {"method": "r²SCAN+rVV10", "program": "dft", "energy_above_hull_meV_per_atom": 0, "band_gap_eV": 8.48, "magnetic_order": "none"}, "notes_on_the_results": {"notes": ["Spin–orbit coupling doesn't change the gap in r²SCAN on this structure, and so is taken not to change HSE06's.", "The remaining notes are on the crystal's structure and ground state.", "Learned potentials relaxed some other structures of this formula and put them higher, and DFT didn't calculate them, so one may still be lower."], "on_the_method": {"known_error": "In our tests on 19 halides to which it gave over 6 eV, HSE06 was 2 eV narrower than the measured gap on average."}}, "run_times": {"this_property": ["HSE06 single point with band energies (15 atoms, 24 k-points, bands at 4 k-points): 22 s on 16 vCPUs (AMD EPYC).", "r²SCAN single point (15 atoms, 60 k-points): 19 s on 4 vCPUs (AMD EPYC).", "r²SCAN single point (15 atoms, 192 k-points): 15 s on 16 vCPUs (AMD EPYC).", "r²SCAN single point with band energies (15 atoms, 60 k-points, bands at 176 k-points): 17 s on 16 vCPUs (AMD EPYC).", "r²SCAN single point with band energies (15 atoms, 60 k-points, bands at 14 k-points): 20 s on 4 vCPUs (AMD EPYC).", "r²SCAN+SOC single point with band energies (15 atoms, 60 k-points, with a search for the band edges over many further k-points): 67 s on 16 vCPUs (AMD EPYC).", "Together these used 35 vCPU-minutes.", "Of these, the runs added for a study of the band edges with spin–orbit coupling (methods run: r²SCAN, r²SCAN+SOC) used 29 vCPU-minutes.", "A calculation may also rest on runs that weren't added for it."]}}